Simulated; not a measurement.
{"formula": "K4CePa3N8", "space_group": "R-3m", "property": "relaxed structure and formation energy", "method": {"name": "r²SCAN", "program": "dft", "known_error": "On compounds of Pa to Cm in our tests, with or without rVV10, it missed over 50 measured formation enthalpies by 0.07 to 0.08 eV per atom and 147 volumes by 2.2% on average. Its competing phases and elements may have used any of our builds. Put on one zero, their energies agreed within 0.13 meV per atom in nine of ten, but about one magnetic run in fifty ended in another state."}, "notes": ["A learned potential took the relaxation's first steps, and DFT finished it. No distortion of lower symmetry was looked for, except any that an order of spins or orbitals brings, so the crystal may be unstable against one.", "The values with spin–orbit coupling rest on a further run, with no atom moved and the spins started along c. All the others leave it out. With Pa to Cm we haven't tested the coupling's effect on the formation energy against measurement, and it can differ much between functionals and between programs.", "The hull is built from a list of measured and predicted phases of these elements, in the same method. Most of those were relaxed by a learned potential and then loosely by DFT, which in a few left the potential's cell as it was.", "In our tests the cohesive energies of Th to Cm missed by up to 1 eV per atom.", "The states at the Fermi level are averaged over about 0.1 eV.", "A label such as K1 counts that element's sites, in the structure's order.", "The formation energy is relative to bcc K, fcc Ce, tetragonal Pa and N₂ molecules.", "Our list of phases has no other structure of this formula, so none was compared.", "Few compounds of Pa have been made, so a missing competing phase is likelier than usual.", "r²SCAN leaves the 4f electron of trivalent Ce at the Fermi level, which can make an insulator a metal. A partly filled 4f shell has several states in r²SCAN, and a calculation can end in one that is up to 0.1 eV per atom above the lowest.", "Protactinium has no stable isotope, so this crystal is radioactive."], "caution": "Some of these results are doubtful; see the notes after them.", "structure": {"cell": {"a": 7.184, "c": 19.182}, "sites": [["K", "3a", 0, 0, 0], ["K", "9e", 0.5, 0, 0], ["Ce", "3b", 0, 0, 0.5], ["Pa", "9d", 0.5, 0, 0.5], ["N", "6c", 0, 0, 0.2224], ["N", "18h", 0.1611, 0.8389, 0.1119]], "relaxed_in": "r²SCAN", "before_relaxation": {"source": "a calculated one from the Alexandria database", "space_group": "R-3m", "cell": {"a": 7.215, "c": 19.312}, "sites": [["K", "3a", 0, 0, 0], ["K", "9e", 0.5, 0, 0], ["Ce", "3b", 0, 0, 0.5], ["Pa", "9d", 0.5, 0, 0.5], ["N", "6c", 0, 0, 0.222], ["N", "18h", 0.161, 0.839, 0.1124]]}}, "values": {"formation_energy_eV_per_atom": -1.239, "energy_above_hull_meV_per_atom": 68, "cohesive_energy_eV_per_atom": 5.29, "band_gap_eV": 0.0, "states_at_fermi_level_per_eV_per_atom": 0.59, "unenhanced_sommerfeld_coefficient_mJ_per_K2_per_mol_of_atoms": 1.39, "density_g_per_cm3": 6.4, "volume_Å3_per_atom": 17.86, "magnetic_order": "ferromagnetic", "kind_of_order_is_decided_in_this_method": false, "net_moment_μB_per_formula_unit": 0.89, "formation_energy_with_spin_orbit_eV_per_atom": -1.273, "band_gap_with_spin_orbit_eV": 0.0, "dimensions_of_bonding": 3, "is_polar": false, "nearest_neighbours_Å": {"Pa–N": 2.29, "Ce–N": 2.39, "K–N": 2.94}, "neighbours": {"K1": "6 N at 2.94 Å", "K2": "6 N (2 at 2.97 and 4 at 3.01 Å)", "Ce": "6 N at 2.39 Å and 6 Pa at 3.59 Å [CeN₆ octahedron, angles 78 to 102°]", "Pa": "6 N (4 at 2.29 and 2 at 2.33 Å), 2 Ce at 3.59 Å and 4 Pa at 3.59 Å [PaN₆ octahedron, angles 78 to 102°]", "N1": "3 Pa at 2.33 Å and 3 K at 2.97 Å", "N2": "2 Pa at 2.29 Å, 1 Ce at 2.39 Å and 3 K (1 at 2.94 and 2 at 3.01 Å)"}, "shortest_distances_of_other_pairs_Å": {"K–K": 3.59, "K–Ce": 3.81, "K–Pa": 3.81}, "lowest_mixture_of_other_formulas": [{"formula": "KPaN2", "space_group": "R-3m", "share_of_atoms": 0.75, "formation_energy_eV_per_atom": -1.409, "structure_is_from": "Alexandria"}, {"formula": "KCe2N3", "space_group": "P6_3/mmc", "share_of_atoms": 0.188, "formation_energy_eV_per_atom": -1.281, "structure_is_by_analogy": true}, {"formula": "KN2", "space_group": "C2/m", "share_of_atoms": 0.047, "formation_energy_eV_per_atom": -0.21, "structure_is_from": "Alexandria"}, {"formula": "K", "share_of_atoms": 0.016}], "energy_above_that_mixture_meV_per_atom": 68}, "notes_on_the_results": {"notes": ["Through its 6 N, Ce shares edges with 6 Pa. Through its 6 N, Pa shares edges with 2 Ce and 4 Pa. That count leaves out K.", "The magnetic order is undecided, since a rougher run with opposed spins, which are slight within the atomic spheres, ended near or below parallel spins and wasn't followed up. DFT often gives a metal weak moments that the real one lacks, so this one's may not be real.", "Its Fermi level lies about 0.2 eV below a gap of about 1.5 eV, with 1 hole between them for every 16 atoms. DFT can miss strong correlation in the 5f bands of protactinium, so the real states at the Fermi level may be quite different.", "Its states at the Fermi level have no value with spin–orbit coupling, since the ground state and the further runs with it and without it don't all have the same net moment, which may or may not be the coupling's doing.", "The moments vanish in a run with spin–orbit coupling, so the magnetic order that is given may exist only without it."]}, "run_times": {"relaxation_and_ground_state": ["The learned potential PET-MAD, first guess at the structure, which DFT may not use (16 atoms): 15 s on 4 vCPUs (AMD EPYC).", "r²SCAN single point, 5 runs (16 atoms): from 10 s (5×5×5 k-mesh, light settings) to 50 s (5×5×5 k-mesh, spin-polarised, light settings) on 4 vCPUs (Intel Xeon), summing to 2.5 min.", "r²SCAN single point, 5 runs: from 25 s to 69 s (both of those: 32 atoms, 64 k-points, spin-polarised, light settings) on 16 vCPUs (Intel Xeon), summing to 3.9 min.", "r²SCAN relaxation, 2 runs (16 atoms): 20 s (162 k-points, spin-polarised, 6 steps) and 51 s (800 k-points, 5 steps) on 16 vCPUs (Intel Xeon).", "r²SCAN single point with band energies, 2 runs (16 atoms, 800 k-points, spin-polarised): 50 s (bands at 14 k-points) and 77 s (bands at 101 k-points) on 16 vCPUs (Intel Xeon).", "r²SCAN single point with density of states (16 atoms, 4×4×4 k-mesh, 8×8×8 k-mesh for the density of states, spin-polarised): 17 s on 16 vCPUs (Intel Xeon).", "r²SCAN+SOC single point with density of states (16 atoms, 4×4×4 k-mesh, 8×8×8 k-mesh for the density of states): 59 s on 16 vCPUs (Intel Xeon).", "Together these used 2.4 vCPU-hours."]}}